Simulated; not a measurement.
{"formula": "C12H7F4I2NO", "space_group": "P-1", "property": "spin–orbit splittings at the band edges", "method": {"name": "r²SCAN with spin–orbit coupling", "program": "dft", "known_error": "In our tests on 11 semiconductors with no atom heavier than tellurium, r²SCAN's split-off energies were typically 5% under the measured ones (in Carrier and Wei, arXiv:cond-mat/0403409), while its gaps are usually too narrow, and its spin splittings have had only one test against measurement (Sakano et al., arXiv:1205.3005)."}, "notes": ["The bands, and so the gap, were made self-consistent with spin–orbit coupling, with no atom moved.", "The crystal has an inversion, which with time reversal keeps every level twofold, so no band's spins are split.", "Coordinates of k are in the reciprocal axes of the conventional cell.", "The remaining notes are on the crystal's structure and ground state.", "In a crystal of molecules, the gap in r²SCAN+rVV10 was typically 35 to 45% narrower than by G₀W₀ in our tests."], "structure": {"cell": {"a": 7.95, "b": 8.391, "c": 11.321, "alpha": 87, "beta": 78.78, "gamma": 66.72}, "sites": [["C", "2i", 0.0112, 0.3034, 0.086], ["C", "2i", 0.0194, 0.7823, 0.0042], ["C", "2i", 0.1222, 0.1294, 0.9012], ["C", "2i", 0.1234, 0.2615, 0.5265], ["C", "2i", 0.1901, 0.2998, 0.0807], ["C", "2i", 0.1654, 0.0336, 0.3735], ["C", "2i", 0.2021, 0.0781, 0.48], ["C", "2i", 0.238, 0.8636, 0.3325], ["C", "2i", 0.2987, 0.1249, 0.8962], ["C", "2i", 0.3167, 0.9422, 0.5412], ["C", "2i", 0.3309, 0.2099, 0.9855], ["C", "2i", 0.3859, 0.7731, 0.4989], ["H", "2i", -0.0112, 0.336, 0.501], ["H", "2i", 0.1064, 0.2679, 0.6243], ["H", "2i", 0.0771, 0.1323, 0.3215], ["H", "2i", 0.216, 0.3269, 0.4886], ["H", "2i", 0.2157, 0.8212, 0.2506], ["H", "2i", 0.3512, 0.9664, 0.6246], ["H", "2i", 0.4712, 0.661, 0.5432], ["O", "2i", 0.4092, 0.5728, 0.3587], ["N", "2i", 0.3451, 0.7351, 0.3959], ["I", "2i", 0.2244, 0.5697, 0.7804], ["I", "2i", 0.2636, 0.4278, 0.2037], ["F", "2i", 0.0885, 0.0487, 0.8155], ["F", "2i", 0.1867, 0.7842, 0.0033], ["F", "2i", 0.4359, 0.0425, 0.8049], ["F", "2i", 0.5032, 0.2047, 0.9744]], "relaxed_in": "r²SCAN+rVV10", "starting_structure": "a measured one from the Crystallography Open Database"}, "values": {"r²SCAN_gap_without_the_coupling_eV": 3.2, "r²SCAN_gap_with_the_coupling_eV": 3.12, "valence_top_at": "zone-boundary point k = (0, 0.5, 0)", "conduction_bottom_at": "zone-boundary point k = (0.5, 0.5, 0)", "valence_spin_splitting_meV": 0, "valence_spin_splitting_coefficient_α_eV_Å": 0, "conduction_spin_splitting_meV": 0, "conduction_spin_splitting_coefficient_α_eV_Å": 0}, "ground_state": {"method": "r²SCAN+rVV10", "program": "dft", "energy_above_hull_meV_per_atom": 422, "magnetic_order": "none"}, "notes_on_the_results": {"notes": ["Without the coupling, neither edge is a threefold level that lies clear of the other bands, so no split-off energy is given."]}, "run_times": {"this_property": ["r²SCAN single point, 2 runs (54 atoms): 14 s (18 k-points) and 40 s (75 k-points) on 16 vCPUs (Intel Xeon).", "r²SCAN single point with band energies, 3 runs (54 atoms, 18 k-points): from 15 s (bands at 52 k-points) to 1.8 min (bands at 96 k-points) on 16 vCPUs, summing to 2.3 min.", "r²SCAN+SOC single point with band energies (54 atoms, 18 k-points, with a search for the band edges over many further k-points): 24 s on 16 vCPUs (AMD EPYC).", "Together these used 58 vCPU-minutes."]}}